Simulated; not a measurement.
{"formula": "PtGeBi", "space_group": "P2_13", "property": "plasma frequency and Fermi velocity", "method": {"name": "r²SCAN", "program": "The DFT code and BoltzTraP2 26.3.1", "known_error": "In our tests on 28 metals, its plasma frequencies missed the measured ones by 13% in the median and were mostly too high, most of all in the magnets Fe and FeSn, at 1.7 and 2.6 times the measured."}, "notes": ["BoltzTraP2 interpolated the bands from 791 irreducible k-points. The sums over the Fermi surface are at 300 K, without spin–orbit coupling. The plasma frequency is Drude's, unscreened. All electrons are taken to have one mean free path λ, which isn't calculated. Correlations that make electrons heavier are left out."], "structure": {"cell": {"a": 6.401}, "sites": [["Pt", "4a", 0.028, 0.028, 0.028], ["Ge", "4a", 0.6238, 0.6238, 0.6238], ["Bi", "4a", 0.3708, 0.3708, 0.3708]], "relaxed_in": "r²SCAN", "starting_structure": "a calculated one from the Alexandria database"}, "values": {"plasma_frequency_eV": 2.76, "rms_fermi_velocity_1e5_m_per_s": 3.74, "resistivity_times_mean_free_path_1e-16_ohm_m2": 26.2}, "ground_state": {"method": "r²SCAN", "program": "dft", "energy_above_hull_meV_per_atom": 86, "magnetic_order": "none"}, "notes_on_the_results": {"notes": ["On their own k-mesh, these sums have 0.46 states per eV and atom at the Fermi level.", "The remaining notes are on the crystal's structure and ground state.", "The crystal lies 86 meV per atom above another structure of this formula, one built by analogy with a form of PtSiTe, in space group Pbca."]}, "run_times": {"this_property": ["r²SCAN single point with band energies (12 atoms, 250 k-points, bands at 22 k-points): 37 s on 4 vCPUs (Intel Xeon).", "r²SCAN single point with band energies, 8 runs (12 atoms, 250 k-points): from 15 s (bands at 60 k-points) to 86 s (bands at 791 k-points) on 16 vCPUs, summing to 5.4 min.", "BoltzTraP2, band interpolation and Boltzmann transport, 5 runs (12 atoms, 12 bands): from 5 s (22 irreducible k-points) to 8 s (791 irreducible k-points) on 4 vCPUs (AMD EPYC), summing to 31 s.", "Together these used 90 vCPU-minutes."]}}